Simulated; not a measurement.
{"formula": "BiGeF5", "space_group": "P1", "property": "band gap under pressure", "method": {"name": "r²SCAN, from cells of slightly less and more volume with the shape and atoms relaxed, at 0 K", "program": "dft", "known_error": "In our tests of r²SCAN on nine mostly stiff crystals without moments, the gap's dE/d ln V was on average 1.0 eV from the measured one and its dE/dP 7 meV per GPa, though a soft crystal's error per GPa can be many times that."}, "notes": ["The slopes leave out spin–orbit coupling, which can change them.", "The remaining notes are on the crystal's structure and ground state.", "Without spin–orbit coupling, the gap in r²SCAN of a compound of Pb, Bi or Po can be far wider than the real one, as it is in PbTe and Bi₂Te₃.", "With spin–orbit coupling a gap in r²SCAN is usually too narrow, so it needn't be nearer the real one than the gap without."], "caution": "Some of these results are doubtful; see the notes after them.", "structure": {"cell": {"a": 4.938, "b": 6.8, "c": 7.163, "alpha": 97.31, "beta": 107.9, "gamma": 93.8}, "sites": [["Bi", "1a", 0, 0, 0], ["Bi", "1a", 0.4874, 0.4942, 0.0231], ["Ge", "1a", 0.1819, 0.736, 0.4634], ["Ge", "1a", 0.7424, 0.2378, 0.561], ["F", "1a", 0.0941, 0.2777, 0.7887], ["F", "1a", 0.1046, 0.9684, 0.3376], ["F", "1a", 0.0682, 0.8384, 0.6738], ["F", "1a", 0.1177, 0.6597, 0.0518], ["F", "1a", 0.3078, 0.3032, 0.1862], ["F", "1a", 0.5937, 0.4268, 0.6988], ["F", "1a", 0.6308, 0.0429, 0.6954], ["F", "1a", 0.6102, 0.8367, 0.9966], ["F", "1a", 0.7506, 0.2293, 0.0717], ["F", "1a", 0.7841, 0.6256, 0.3326]], "relaxed_in": "r²SCAN", "starting_structure": "a calculated one from the Alexandria database"}, "values": {"gap_slope_with_pressure_meV_per_GPa": -135, "gap_slope_with_log_volume_eV": 1.43, "least_direct_gap_slope_with_log_volume_eV": null, "hydrostatic_bulk_modulus_GPa": 10.6}, "ground_state": {"method": "r²SCAN", "program": "dft", "energy_above_hull_meV_per_atom": 47, "band_gap_eV": 4.53, "band_gap_with_spin_orbit_eV": 3.51, "magnetic_order": "none"}, "notes_on_the_results": {"notes": ["With 2% less and more volume (steps of 0.02 in ln V), and the shape and atoms relaxed, the pressure changes by +0.21 and −0.22 GPa, which is a bulk modulus of 10.6 GPa. Each 1% of volume changes a by 0.85%, b by 0.04% and c by 0.31%, and the angles too.", "The r²SCAN gap changes by −31 meV when squeezed and by +26 meV when stretched, so dE/d ln V is 1.43 eV and dE/dP is −134.7 meV per GPa.", "The least direct gap changes by −73 meV when squeezed and by +63 meV when stretched. Those make no single slope. The squeezed side alone gives a dE/d ln V of 3.63 eV and the stretched side 3.14, and neither counts as a result.", "The remaining notes are on the crystal's structure and ground state.", "The crystal's relaxation moved far from the starting structure."]}, "run_times": {"this_property": ["r²SCAN relaxation in a fixed cell, 11 runs (14 atoms, 200 k-points): from 31 s (1 step) to 79 s (7 steps) on 16 vCPUs (AMD EPYC), summing to 11 min.", "r²SCAN single point with band energies, 3 runs (14 atoms, bands at 78 k-points): from 10 s (45 k-points) to 15 s (48 k-points) on 16 vCPUs (AMD EPYC), summing to 36 s.", "Together these used 3.1 vCPU-hours."]}}